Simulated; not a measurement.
{"formula": "Li2Tl3NpSe6", "space_group": "C2/m", "property": "magnetic ground state among collinear orders", "method": {"name": "r²SCAN+rVV10", "program": "dft", "known_error": "On compounds of Ce, Yb and the actinides in our tests, it told rightly whether a magnet has a net moment or is an antiferromagnet in 29 of 41, and gave moments to 30 of 43 that have no magnetic order."}, "notes": ["The moments are spins alone, and a site's is that within a sphere whose radius is about 0.4 of its atom's shortest bond.", "A label such as Tl1 counts that element's sites, in the structure's order.", "The values with spin–orbit coupling rest on a further run, with no atom moved and the spins started along c. All the others leave it out. A small change in an actinide's spin doesn't show that the coupling matters little.", "A partly filled 5f shell has several states in r²SCAN, and a calculation can end in one that is up to 0.1 eV per atom above the lowest, with another gap and another ranking of the magnetic orders.", "The moments on neptunium are the spins alone, without the orbital moment, which opposes the spin and is usually as large or larger. The real moments on neptunium, and their order, may be quite different, or they may vanish.", "r²SCAN puts the filled 5f levels of neptunium too high and the empty ones too low, which can close a gap.", "r²SCAN+rVV10 can give a metal moments that are too large, or that the real one lacks, and can choose the wrong order."], "caution": "Some of these results are doubtful; see the notes after them.", "values": {"magnetic_order": "antiferromagnetic", "kind_of_order_is_decided_in_this_method": true, "net_moment_μB_per_formula_unit": 0.0, "site_moments_μB": {"Tl1": [0.05, -0.05, 0.0], "Np": [2.62, -2.62], "Se1": [0.1, -0.1, 0.07, -0.07], "Se2": [0.13, -0.13, 0.1, -0.1, 0.06, -0.06]}, "with_spin_orbit": {"sizes_of_spin_moments_μB": {"Np": 2.34}}, "without_it_on_the_same_k_points": {"sizes_of_spin_moments_μB": {"Np": 2.62}}, "list_of_orders": [{"order": "parallel spins", "energy_meV_per_magnetic_atom": 0}, {"order": "the ground state's order (spins opposed in 1/4 of the Np–Np pairs at 6.98 Å, half at 7.01 Å and none at 7.52 Å)", "energy_meV_per_magnetic_atom": 3.7}, {"order": "spins opposed in half of the Np–Np pairs at 6.98 Å, all at 7.01 Å and none at 7.52 Å", "energy_meV_per_magnetic_atom": 20}, {"order": "spins opposed in half of the Np–Np pairs at 6.98 Å, all at 7.01 Å and all at 7.52 Å", "energy_meV_per_magnetic_atom": 30}, {"order": "spins opposed in all of the Np–Np pairs at 6.98 Å, none at 7.01 Å and all at 7.52 Å", "energy_meV_per_magnetic_atom": 32}]}, "structure": {"cell": {"a": 6.995, "b": 12.148, "c": 7.483, "beta": 107.85}, "sites": [["Li", "4g", 0, 0.1649, 0], ["Tl", "2c", 0, 0, 0.5], ["Tl", "4h", 0, 0.3318, 0.5], ["Np", "2b", 0, 0.5, 0], ["Se", "4i", 0.2505, 0, 0.2218], ["Se", "8j", 0.2343, 0.3395, 0.2121]], "relaxed_in": "r²SCAN+rVV10", "starting_structure": "a calculated one from the Alexandria database"}, "ground_state": {"method": "r²SCAN+rVV10", "program": "dft", "energy_above_hull_meV_per_atom": 108}, "notes_on_the_results": {"notes": ["By their coarse meshes of k-points, the list's energies can be several meV off.", "Spins are opposed in 1/3 of the Np–Np pairs at 7.00 Å and in none at 7.48 Å. The spins form (110) layers 5.8 Å apart, two up and two down. With its spins parallel, the net moment is 2.00 μB per formula unit, which counts the spin outside the spheres too.", "This is the lowest state found from eight collinear starts. The list's distances and energies, per Np, are from rougher runs with fewer k-points, on the structure relaxed from parallel spins. With the two compared states relaxed and with the full k-points, this state lies 9.8 meV per Np below parallel spins. The list leaves out further states, from +33 up.", "In its magnetic order, a distortion shifts atoms by up to 0.08 Å, which is averaged out in the structure that is given. Before that averaging, Np has 6 Se at 2.70 to 2.76 Å."]}}